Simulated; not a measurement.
{"defect": "a vacancy of C", "place": "4.0 Å into the 4H-SiC from interface 1, the Si face, (0001), of 4H-SiC under Al₂O₃", "stack": "Al₂O₃ on 4H-SiC(0001)", "series": ["the C vacancy in a stack of Al₂O₃ on 4H-SiC(0001), by its depth at interface 1, the Si face, (0001), of 4H-SiC under Al₂O₃"], "model": "The clean cell has 285 atoms and is 11.1 × 11.1 Å in the plane. It repeats 12 Å of 4H-SiC and 12 Å of amorphous Al₂O₃, with no vacuum. The cell is a periodic stack of 12 Å of 4H-SiC(0001), at its own r²SCAN lattice in the plane, and 12 Å of amorphous Al₂O₃, of about 3.1 g/cm³. The channel's two faces have 13 Si–O, 7 C–Al, 6 C–O, 2 C–H and 2 Si–H bonds. The film has just enough oxygen to close every shell. The learned potentials NEP89 and PET-MAD melted the film and cooled it over about 90 ps, with restraints that kept the faces' chosen bonds, the layers and a small dipole, and kept it from crystallising. It was chosen from several such quenches for a clean gap and a weak field in the channel, in r²SCAN. r²SCAN made and undid 12 defects in it, to let it settle, and relaxed its atoms and its period. A real interface has many local structures, and this is only one model. The disorder of so small a cell leaves a built-in field of about 0.9 V/nm in the film, in HSE06, which shifts its levels with depth.", "method": "Plane-wave PAW DFT in our DFT code, with waves that fade out about a cutoff of 510 eV and end at 561, the one k-point (¼, ¼, ¼) and 0.01 eV of Gaussian smearing. The meta-GGA r²SCAN and the screened hybrid HSE06 each relaxed all the atoms, at a fixed lattice. The learned potential PET-MAD, which knows no charge, relaxed 78 starts near this site and proposed 32 forms. Rough neutral single points, and then the relaxed states' orbitals, suggested which charges could be stable with the Fermi level between about -0.2 and 3.4 eV on HSE06's scale below. No charge past ±4 was tried, nor past ±2 in a cell that differs from the clean one only by an O atom or an added H. r²SCAN relaxed the likeliest forms, and some that were built by rule, with the charge +4, +3, +2, +1, 0, −1, −2, −3 or −4. In each charge that it held, it also relaxed any new form among the lowest two that another learned potential found from those forms and 32 or more distortions. That search had two rounds, whose starts and forms are counted together, repeats included. The second had more and other distortions, and handed up to twice as many forms to r²SCAN. HSE06 relaxed the lowest of them and further starts, with the charge +2, +1, 0, −1, −2 or −3. Each charge's lowest state was then solved again, in every functional, with a free spin and a search for lower electronic states. A charge counts only if it stays at the defect. Its periodic images are removed by this study's own solution of Komsa and Pasquarello's model, with a Gaussian charge and a fitted dipole between layers of calculated permittivity, lined up at the far atoms. As a check, HSE06 relaxed each state again in a cell of twice the area, without that search. A layer's band edges are calculated apart, in the same functional on a k-mesh, and lined up by the potential at its inner atoms. They are the bulk material's, and lack a thin layer's confinement, though a monolayer's are those of the lone sheet. A crystal's have r²SCAN's shift from spin–orbit coupling, which nothing else has, and a glass's lie in the tails of its bands. No energy has vibrations or temperature.", "known_errors": "Against 10 measured levels of dangling bonds at Si and SiC under SiO₂, HSE06 was 0.58 eV off on average (28% of the gap). That failed our check, as it did no better between like cases than predicting no change. On Si its +1/0 levels were on average 0.31 eV too low (28%), and its 0/−1 levels 0.13 eV too high (12%). On SiC those of a C adatom over a second-layer C, which may not be the measured centre, were 2.01 eV too high (62%). On the hollow site, which was tried afterwards, its +1/0 level was 0.43 eV too low (13%), and its 0/−1 level 0.92 eV too high (28%). Against 46 measured levels of main-group defects in bulk crystals, placed in the middle of such stacks' channels, HSE06 gave a value for 43, and was 0.13 eV off on average (7% of the gap). That missed our marks, but beat predicting no change between like cases. Against 24 measured levels of transition metals placed likewise, HSE06 was 0.18 eV off on average (13% of the gap). That passed our check. Against 9 measured levels in insulators, which are less surely assigned, HSE06 gave a value for 7, and was 0.54 eV off on average (8% of the insulator's calculated gap), mostly too low. That missed our marks, but beat predicting no change between like cases. Against 36 measured valence offsets at insulators, HSE06 was 0.73 eV off on average (36% of their size), mostly too low. That missed our marks, but beat predicting no change between like cases. HSE06's isotropic hyperfine couplings were a median of 22% from 9 measured ones. That missed our marks, but beat predicting no change between like cases. This stack's HSE06 barrier for holes from 4H-SiC into amorphous Al₂O₃, at its (0001) face, is 0.25 eV (14%) under one laboratory's measurement. This stack's HSE06 barrier for electrons from 4H-SiC into amorphous Al₂O₃, at its (0001) face, is 0.89 eV (57%) under one laboratory's measurement. A 4×4 k-mesh moved r²SCAN's formation energies of seven defects by up to 0.03 eV (about 1%) in a stack on Si that is 12 Å wide, and a Si vacancy's by 0.18 eV (about 5%) in one of 11 Å. The search for forms had one round unless the method says two, and it can miss a lower one, above all in a glass. After one round, a harder search put some charge over 0.1 eV lower in r²SCAN in 18 of 70 random defects, by 0.55 eV on average (19% of those formation energies) and up to 1.3. After two, a third round did so in 8 of 50 others, by 0.47 eV on average (23% of those formation energies) and up to 1.0. A state with fewer than two unpaired electrons had our DFT code's light search for lower electronic states, and its standard one lowered none of 180 such states. In 139 defects, VASP's r²SCAN levels on the same structures differed by 0.02 eV on average (0.8% of the first layer's HSE06 gap).", "conventions": "Edges, levels and orbitals count from each functional's own valence edge of 4H-SiC, where that layer comes nearest to the defect. A formation energy has the Fermi level there, and exchanges atoms with graphite. A solid element has its r²SCAN structure, a dense k-mesh, and no spin unless it's Cr, Mn, Fe, Co or Ni. Atoms keep their numbers in the clean stack. The near atoms' places count from the defect's centre, with z across the layers. Each is at its periodic image nearest that, so a bond may cross the cell's edge. An IAO charge is an atom's charge in our DFT code's intrinsic atomic orbitals. A distortion includes any shift of whole layers against each other, which so small a cell can exaggerate.", "the_site_in_the_clean_stack_in_HSE06": {"atoms": [{"atom": "C94", "bonds_angstrom": ["Si 1.883", "Si 1.883", "Si 1.885", "Si 1.887"], "bond_angles_degrees": [109.1, 109.3, 109.3, 109.6, 109.8, 109.8], "iao_charge": -1.06}], "distances_between_its_neighbours_angstrom": [3.07, 3.07, 3.08, 3.08, 3.08, 3.09]}, "band_edges_eV": {"HSE06": {"4H-SiC": {"valence": 0.0, "conduction": 3.13}, "amorphous Al₂O₃": {"valence": -1.53, "conduction": 3.9}}, "HISS": {"4H-SiC": {"valence": 0.0, "conduction": 3.67}, "amorphous Al₂O₃": {"valence": -1.85, "conduction": 4.66}}, "TASK": {"4H-SiC": {"valence": 0.0, "conduction": 2.96}, "amorphous Al₂O₃": {"valence": -1.3, "conduction": 4.82}}, "r²SCAN": {"4H-SiC": {"valence": 0.0, "conduction": 2.6}, "amorphous Al₂O₃": {"valence": -1.14, "conduction": 3.24}}, "G₀W₀ from HSE06, in the bulk crystal, on HSE06's scale, with no like correction to the defect's levels": {"known_error": "G₀W₀'s edges aren't shown to be better than the hybrids'. It has no vertex terms or vibrations, its gap of Si is 1.41 eV, or 26% over the 1.12 measured at room temperature, and a start from r²SCAN made seven crystals' gaps 6 to 15% narrower.", "4H-SiC": {"valence": -0.68, "conduction": 3.01}}}, "lowest held charges as the Fermi level rises through the gap of 4H-SiC": {"HSE06": ["+2", "+1", "0", "−1", "−2"], "HISS": ["+2", "+1", "0", "−1", "−2"], "TASK": ["+2", "+1", "0", "−2"], "r²SCAN": ["+2", "+1", "0", "−1", "−2"]}, "charge_transition_levels": [{"charges": "+2/+1", "eV": {"HSE06": 1.51, "HISS": 1.85, "TASK": 1.26, "r²SCAN": 1.09}, "against 4H-SiC": {"in the gap": ["HSE06", "HISS", "TASK", "r²SCAN"]}, "in_HSE06": {"both_charges_can_be_the_lowest": true, "mass_weighted_distortion_angstrom_root_u": 2.2, "from the edges of 4H-SiC, eV": {"over_valence": 1.51, "under_conduction": 1.63}, "from the edges of amorphous Al₂O₃, eV": {"over_valence": 3.04, "under_conduction": 2.39}, "at the fixed atoms of charge +2": {"vertical_level_eV": 2.09, "relaxation_energy_eV": 0.58}, "at the fixed atoms of charge +1": {"vertical_level_eV": 0.81, "relaxation_energy_eV": 0.7}, "eV in a cell of twice the area": 1.55}}, {"charges": "+1/0", "eV": {"HSE06": 1.58, "HISS": 1.95, "TASK": 1.31, "r²SCAN": 1.3}, "against 4H-SiC": {"in the gap": ["HSE06", "HISS", "TASK", "r²SCAN"]}, "in_HSE06": {"both_charges_can_be_the_lowest": true, "mass_weighted_distortion_angstrom_root_u": 2.2, "from the edges of 4H-SiC, eV": {"over_valence": 1.58, "under_conduction": 1.56}, "from the edges of amorphous Al₂O₃, eV": {"over_valence": 3.11, "under_conduction": 2.33}, "at the fixed atoms of charge +1": {"vertical_level_eV": 2.33, "relaxation_energy_eV": 0.75}, "at the fixed atoms of charge 0": {"vertical_level_eV": 0.81, "relaxation_energy_eV": 0.77}, "eV in a cell of twice the area": 1.6}}, {"charges": "0/−1", "eV": {"HSE06": 2.79, "HISS": 3.2, "TASK": 2.56, "r²SCAN": 2.32}, "against 4H-SiC": {"in the gap": ["HSE06", "HISS", "TASK", "r²SCAN"]}, "in_HSE06": {"both_charges_can_be_the_lowest": true, "mass_weighted_distortion_angstrom_root_u": 1.7, "from the edges of 4H-SiC, eV": {"over_valence": 2.79, "under_conduction": 0.35}, "from the edges of amorphous Al₂O₃, eV": {"over_valence": 4.32, "under_conduction": 1.12}, "at the fixed atoms of charge 0": {"vertical_level_eV": 3.34, "relaxation_energy_eV": 0.55}, "at the fixed atoms of charge −1": {"vertical_level_eV": 2.18, "relaxation_energy_eV": 0.61}, "eV in a cell of twice the area": 2.8}}, {"charges": "−1/−2", "eV": {"HSE06": 2.81, "HISS": 3.26, "TASK": 2.41, "r²SCAN": 2.38}, "against 4H-SiC": {"in the gap": ["HSE06", "HISS", "TASK", "r²SCAN"]}, "in_HSE06": {"both_charges_can_be_the_lowest": true, "mass_weighted_distortion_angstrom_root_u": 6.2, "note": "The two charges differ in their bonds, so the distortion and any relaxation energy include that rebonding, which may have a barrier.", "from the edges of 4H-SiC, eV": {"over_valence": 2.81, "under_conduction": 0.32}, "from the edges of amorphous Al₂O₃, eV": {"over_valence": 4.34, "under_conduction": 1.09}, "at the fixed atoms of charge −1": {"vertical_level_eV": 3.57}, "at the fixed atoms of charge −2": {"vertical_level_eV": 2.11, "relaxation_energy_eV": 0.7}, "eV in a cell of twice the area": 2.84}}], "U = E(q+1) + E(q−1) − 2E(q), in eV, by q": {"+1": {"HSE06": 0.07, "HISS": 0.1, "TASK": 0.05, "r²SCAN": 0.21}, "0": {"HSE06": 1.21, "HISS": 1.25, "TASK": 1.25, "r²SCAN": 1.02}, "−1": {"HSE06": 0.02, "HISS": 0.06, "TASK": -0.16, "r²SCAN": 0.05}}, "charge_states": [{"charge": "+2", "formation_energy_eV": {"HSE06": 1.62, "HISS": 1.39, "r²SCAN": 2.39}, "in_HSE06": {"net_spin_moment_mu_B": 0, "atoms": [{"atom": "Si109", "bonds_angstrom": {"C124": 1.846, "C104": 1.848, "C95": 1.856}, "bond_angles_degrees": [112.2, 113.2, 113.5], "iao_charge": 0.89, "iao_charge_in_the_clean_stack": 1.06}, {"atom": "Si79", "bonds_angstrom": {"C63": 1.832, "C65": 1.833, "C66": 1.835}, "bond_angles_degrees": [114.2, 114.5, 114.7], "iao_charge": 0.96, "iao_charge_in_the_clean_stack": 1.07}, {"atom": "Si112", "bonds_angstrom": {"C127": 1.848, "C98": 1.849, "C99": 1.85}, "bond_angles_degrees": [112.6, 113.5, 113.5], "iao_charge": 0.9, "iao_charge_in_the_clean_stack": 1.05}, {"atom": "Si108", "bonds_angstrom": {"C93": 1.849, "C103": 1.851, "C123": 1.855}, "bond_angles_degrees": [113.0, 113.2, 113.4], "iao_charge": 0.91, "iao_charge_in_the_clean_stack": 1.06}], "distances_across_the_defect_angstrom": {"Si109–Si108": 3.26, "Si109–Si112": 3.26, "Si112–Si108": 3.28, "Si109–Si79": 3.29, "Si79–Si112": 3.31, "Si79–Si108": 3.34}, "largest_move_of_a_host_atom_angstrom": {"within 5 Å": 0.18, "beyond": 0.06}, "localised_orbitals": [{"eV": 1.94, "spin": "both", "filling": 0.0, "share_on_the_near_atoms": 0.73, "largest_shares": {"Si108": 0.25, "Si112": 0.14, "Si79": 0.06, "C103": 0.05}}, {"eV": 2.07, "spin": "both", "filling": 0.0, "share_on_the_near_atoms": 0.73, "largest_shares": {"Si109": 0.2, "Si112": 0.16, "Si108": 0.07, "Si79": 0.06}}, {"eV": 2.17, "spin": "both", "filling": 0.0, "share_on_the_near_atoms": 0.73, "largest_shares": {"Si79": 0.26, "Si109": 0.13, "Si112": 0.07, "C65": 0.05}}], "included_correction_for_periodic_images_eV": 0.41, "near_atoms_angstrom": {"Si109": [-1.36, 1.3, 0.65], "Si112": [1.81, 0.54, 0.66], "Si108": [-0.46, -1.83, 0.68], "Si79": [0.0, 0.02, -2.06], "C93": [0.86, -2.92, -0.01], "C124": [-1.28, 1.21, 2.49], "C63": [-1.71, -0.48, -2.48], "C127": [1.68, 0.5, 2.5], "C98": [2.97, -0.73, -0.03], "C95": [-0.84, 2.95, -0.03], "C65": [1.28, -1.21, -2.51], "C103": [-2.14, -2.2, -0.01], "C99": [2.11, 2.23, -0.03], "C104": [-2.99, 0.75, -0.04], "C66": [0.43, 1.75, -2.52], "C123": [-0.44, -1.74, 2.53], "Si139": [-0.01, -0.02, 3.14]}}, "change of HSE06's formation energy in a cell of twice the area, eV": -0.06}, {"charge": "+1", "formation_energy_eV": {"HSE06": 3.13, "HISS": 3.24, "r²SCAN": 3.48}, "in_HSE06": {"net_spin_moment_mu_B": 1, "atoms": [{"atom": "Si109", "bonds_angstrom": {"C104": 1.853, "C124": 1.856, "C95": 1.902}, "bond_angles_degrees": [109.2, 110.3, 113.5], "iao_charge": 0.86, "iao_charge_in_the_clean_stack": 1.06}, {"atom": "Si79", "bonds_angstrom": {"C66": 1.852, "C65": 1.855, "C63": 1.896}, "bond_angles_degrees": [108.7, 109.9, 113.5], "iao_charge": 0.84, "iao_charge_in_the_clean_stack": 1.07}, {"atom": "Si112", "bonds_angstrom": {"C99": 1.86, "C98": 1.865, "C127": 1.907}, "bond_angles_degrees": [108.5, 109.5, 113.2], "iao_charge": 0.81, "iao_charge_in_the_clean_stack": 1.05}, {"atom": "Si108", "bonds_angstrom": {"C103": 1.858, "C123": 1.87, "C93": 1.901}, "bond_angles_degrees": [109.6, 110.2, 114.0], "iao_charge": 0.79, "iao_charge_in_the_clean_stack": 1.06}], "distances_across_the_defect_angstrom": {"Si79–Si112": 2.97, "Si109–Si108": 3.06, "Si109–Si112": 3.16, "Si109–Si79": 3.17, "Si112–Si108": 3.22, "Si79–Si108": 3.26}, "largest_move_of_a_host_atom_angstrom": {"within 5 Å": 0.13, "beyond": 0.13}, "hirshfeld_spins": {"Si108": 0.2, "Si79": 0.14, "Si112": 0.13, "Si109": 0.09}, "hyperfine_couplings_MHz": [{"atom": "Si108", "isotope": "Si-29", "isotropic": -202.9, "principal_values": [-258.8, -176.1, -173.8]}, {"atom": "Si79", "isotope": "Si-29", "isotropic": -114.2, "principal_values": [-147.9, -98.4, -96.2]}, {"atom": "Si112", "isotope": "Si-29", "isotropic": -112.2, "principal_values": [-143.4, -97.6, -95.6]}, {"atom": "Si109", "isotope": "Si-29", "isotropic": -42.9, "principal_values": [-59.4, -35.4, -33.9]}], "localised_orbitals": [{"eV": 0.97, "spin": "up", "filling": 1.0, "share_on_the_near_atoms": 0.8, "largest_shares": {"Si108": 0.17, "Si79": 0.12, "Si112": 0.12, "Si109": 0.09}}, {"eV": 2.2, "spin": "down", "filling": 0.0, "share_on_the_near_atoms": 0.76, "largest_shares": {"Si108": 0.15, "Si112": 0.13, "Si79": 0.12, "Si109": 0.11}}, {"eV": 2.45, "spin": "up", "filling": 0.0, "share_on_the_near_atoms": 0.74, "largest_shares": {"Si109": 0.24, "Si108": 0.16, "C95": 0.06, "Si112": 0.05}}, {"eV": 2.63, "spin": "down", "filling": 0.0, "share_on_the_near_atoms": 0.72, "largest_shares": {"Si109": 0.2, "Si108": 0.17, "C95": 0.05, "Si112": 0.05}}], "included_correction_for_periodic_images_eV": 0.11, "near_atoms_angstrom": {"Si112": [1.73, 0.54, 0.51], "Si79": [0.1, 0.07, -1.92], "Si109": [-1.35, 1.2, 0.66], "Si108": [-0.53, -1.75, 0.71], "C127": [1.64, 0.49, 2.42], "C63": [-1.65, -0.46, -2.43], "C93": [0.82, -2.88, 0.0], "C95": [-0.84, 2.89, -0.02], "C98": [2.98, -0.73, -0.05], "C124": [-1.3, 1.21, 2.52], "C65": [1.3, -1.21, -2.52], "C104": [-3.01, 0.74, -0.03], "C99": [2.14, 2.27, -0.05], "C103": [-2.18, -2.23, 0.0], "Si139": [-0.03, -0.03, 3.13], "C66": [0.45, 1.77, -2.55], "C123": [-0.47, -1.76, 2.58]}}, "change of HSE06's formation energy in a cell of twice the area, eV": -0.01, "higher_forms_without_the_electronic_search": {"r²SCAN": [{"eV_higher": 0.06, "net_spin_moment_mu_B": 1}, {"eV_higher": 0.1, "net_spin_moment_mu_B": 1}]}}, {"charge": "0", "formation_energy_eV": {"HSE06": 4.71, "HISS": 5.19, "r²SCAN": 4.78}, "in_HSE06": {"net_spin_moment_mu_B": 0, "atoms": [{"atom": "Si109", "bonds_angstrom": {"C104": 1.865, "C124": 1.872, "C95": 1.992}, "bond_angles_degrees": [104.1, 105.9, 113.7], "iao_charge": 0.75, "iao_charge_in_the_clean_stack": 1.06}, {"atom": "Si79", "bonds_angstrom": {"C66": 1.868, "C65": 1.87, "C63": 1.973}, "bond_angles_degrees": [104.2, 105.1, 113.2], "iao_charge": 0.74, "iao_charge_in_the_clean_stack": 1.07}, {"atom": "Si112", "bonds_angstrom": {"C99": 1.875, "C98": 1.877, "C127": 1.983}, "bond_angles_degrees": [104.2, 105.0, 113.3], "iao_charge": 0.73, "iao_charge_in_the_clean_stack": 1.05}, {"atom": "Si108", "bonds_angstrom": {"C103": 1.866, "C123": 1.885, "C93": 1.977}, "bond_angles_degrees": [104.9, 106.1, 113.4], "iao_charge": 0.72, "iao_charge_in_the_clean_stack": 1.06}], "distances_across_the_defect_angstrom": {"Si79–Si112": 2.66, "Si109–Si108": 2.76, "Si109–Si112": 3.09, "Si109–Si79": 3.12, "Si112–Si108": 3.14, "Si79–Si108": 3.18}, "largest_move_of_a_host_atom_angstrom": {"within 5 Å": 0.26, "beyond": 0.21}, "localised_orbitals": [{"eV": 0.99, "spin": "both", "filling": 1.0, "share_on_the_near_atoms": 0.81, "largest_shares": {"Si108": 0.14, "Si79": 0.12, "Si112": 0.12, "Si109": 0.12}}, {"eV": 3.17, "spin": "both", "filling": 0.0, "share_on_the_near_atoms": 0.68, "largest_shares": {"Si109": 0.17, "Si108": 0.15, "C95": 0.06, "Si112": 0.05}}, {"eV": 3.37, "spin": "both", "filling": 0.0, "share_on_the_near_atoms": 0.55, "largest_shares": {"Si79": 0.13, "Si112": 0.13, "C63": 0.05, "C127": 0.05}}], "included_correction_for_periodic_images_eV": 0.0, "near_atoms_angstrom": {"Si112": [1.68, 0.53, 0.36], "Si79": [0.22, 0.1, -1.82], "Si109": [-1.35, 1.04, 0.7], "Si108": [-0.59, -1.61, 0.73], "C127": [1.59, 0.49, 2.34], "C63": [-1.59, -0.44, -2.38], "C93": [0.79, -2.83, 0.0], "C95": [-0.84, 2.83, -0.01], "C98": [3.01, -0.73, -0.06], "C65": [1.34, -1.21, -2.55], "Si139": [-0.05, -0.04, 3.13], "C104": [-3.05, 0.73, -0.01], "C124": [-1.34, 1.21, 2.57], "C99": [2.15, 2.29, -0.07], "C103": [-2.2, -2.24, 0.02], "C66": [0.48, 1.79, -2.57], "C123": [-0.49, -1.77, 2.6]}}, "change of HSE06's formation energy in a cell of twice the area, eV": 0.0, "higher_forms_without_the_electronic_search": {"r²SCAN": [{"eV_higher": 0.11, "net_spin_moment_mu_B": 0}, {"eV_higher": 0.21, "net_spin_moment_mu_B": 0}]}}, {"charge": "−1", "formation_energy_eV": {"HSE06": 7.49, "HISS": 8.39, "r²SCAN": 7.1}, "in_HSE06": {"net_spin_moment_mu_B": 1, "atoms": [{"atom": "Si109", "bonds_angstrom": {"C104": 1.898, "C124": 1.905, "C95": 1.958}, "bond_angles_degrees": [105.6, 108.3, 109.7], "iao_charge": 0.59, "iao_charge_in_the_clean_stack": 1.06}, {"atom": "Si79", "bonds_angstrom": {"C66": 1.896, "C65": 1.897, "C63": 1.993, "Si112": 2.504}, "bond_angles_degrees": [98.3, 98.8, 102.4, 102.7, 111.2, 142.2], "iao_charge": 0.73, "iao_charge_in_the_clean_stack": 1.07}, {"atom": "Si112", "bonds_angstrom": {"C99": 1.911, "C98": 1.915, "C127": 2.005, "Si79": 2.504}, "bond_angles_degrees": [97.3, 97.6, 101.5, 101.6, 109.1, 146.9], "iao_charge": 0.73, "iao_charge_in_the_clean_stack": 1.05}, {"atom": "Si108", "bonds_angstrom": {"C103": 1.903, "C123": 1.918, "C93": 1.956}, "bond_angles_degrees": [106.3, 107.8, 108.9], "iao_charge": 0.55, "iao_charge_in_the_clean_stack": 1.06}], "distances_across_the_defect_angstrom": {"Si79–Si112": 2.5, "Si109–Si108": 2.93, "Si109–Si112": 2.95, "Si112–Si108": 2.97, "Si109–Si79": 3.04, "Si79–Si108": 3.07}, "new_bonds_angstrom": {"Si79–Si112": 2.5}, "largest_move_of_a_host_atom_angstrom": {"within 5 Å": 0.32, "beyond": 0.21}, "hirshfeld_spins": {"Si109": 0.21, "Si108": 0.18, "Si112": 0.09, "Si79": 0.07}, "hyperfine_couplings_MHz": [{"atom": "Si109", "isotope": "Si-29", "isotropic": -363.5, "principal_values": [-425.6, -335.1, -329.9]}, {"atom": "Si108", "isotope": "Si-29", "isotropic": -305.3, "principal_values": [-355.5, -283.0, -277.4]}, {"atom": "C95", "isotope": "C-13", "isotropic": 53.4, "principal_values": [47.7, 48.0, 64.6]}, {"atom": "C93", "isotope": "C-13", "isotropic": 46.0, "principal_values": [40.6, 40.9, 56.6]}], "localised_orbitals": [{"eV": 1.64, "spin": "up", "filling": 1.0, "share_on_the_near_atoms": 0.81, "largest_shares": {"Si108": 0.15, "Si79": 0.13, "Si109": 0.12, "Si112": 0.11}}, {"eV": 1.83, "spin": "down", "filling": 1.0, "share_on_the_near_atoms": 0.81, "largest_shares": {"Si108": 0.16, "Si109": 0.13, "Si79": 0.12, "Si112": 0.1}}, {"eV": 2.36, "spin": "up", "filling": 1.0, "share_on_the_near_atoms": 0.79, "largest_shares": {"Si109": 0.2, "Si108": 0.18, "Si112": 0.07, "C95": 0.07}}, {"eV": 3.55, "spin": "down", "filling": 0.0, "share_on_the_near_atoms": 0.66, "largest_shares": {"Si109": 0.17, "Si108": 0.14, "Si112": 0.07, "Si79": 0.05}}, {"eV": 3.7, "spin": "up", "filling": 0.0, "share_on_the_near_atoms": 0.36, "largest_shares": {"Si112": 0.08, "Si79": 0.08, "C63": 0.04, "Si108": 0.03}}], "included_correction_for_periodic_images_eV": 0.1, "near_atoms_angstrom": {"Si112": [1.55, 0.47, 0.34], "Si79": [0.22, 0.09, -1.75], "Si108": [-0.48, -1.66, 0.68], "Si109": [-1.3, 1.16, 0.66], "C127": [1.58, 0.48, 2.34], "C63": [-1.6, -0.44, -2.38], "C93": [0.83, -2.94, 0.0], "C95": [-0.87, 2.95, -0.01], "C98": [2.99, -0.74, -0.06], "C99": [2.12, 2.26, -0.06], "Si139": [-0.07, -0.04, 3.1], "C103": [-2.18, -2.23, 0.02], "C65": [1.33, -1.22, -2.55], "C104": [-3.03, 0.76, 0.0], "C124": [-1.34, 1.22, 2.56], "C66": [0.46, 1.79, -2.56], "C123": [-0.49, -1.78, 2.59]}}, "change of HSE06's formation energy in a cell of twice the area, eV": 0.02, "higher_forms_without_the_electronic_search": {"r²SCAN": [{"eV_higher": 0.04, "net_spin_moment_mu_B": 1, "new_bonds_angstrom": {"Si79–Si109": 2.52}}, {"eV_higher": 0.14, "net_spin_moment_mu_B": 1}]}}, {"charge": "−2", "formation_energy_eV": {"HSE06": 10.3, "HISS": 11.64, "r²SCAN": 9.48}, "in_HSE06": {"net_spin_moment_mu_B": 0, "atoms": [{"atom": "Si109", "bonds_angstrom": {"C124": 2.12, "C104": 2.138, "C95": 2.14, "Si79": 2.455, "Si108": 2.468, "Si112": 2.471}, "iao_charge": 0.53, "iao_charge_in_the_clean_stack": 1.06}, {"atom": "Si79", "bonds_angstrom": {"C63": 1.899, "C66": 1.904, "C65": 1.958, "Si109": 2.455}, "bond_angles_degrees": [100.6, 102.1, 104.0, 104.5, 112.5, 133.0], "iao_charge": 0.61, "iao_charge_in_the_clean_stack": 1.07}, {"atom": "Si112", "bonds_angstrom": {"C99": 1.911, "C127": 1.928, "C98": 1.966, "Si109": 2.471}, "bond_angles_degrees": [101.1, 101.2, 103.8, 105.0, 113.6, 132.3], "iao_charge": 0.58, "iao_charge_in_the_clean_stack": 1.05}, {"atom": "Si108", "bonds_angstrom": {"C103": 1.909, "C123": 1.929, "C93": 1.963, "Si109": 2.468}, "bond_angles_degrees": [101.0, 101.8, 104.5, 104.6, 113.1, 132.0], "iao_charge": 0.59, "iao_charge_in_the_clean_stack": 1.06}], "distances_across_the_defect_angstrom": {"Si109–Si79": 2.45, "Si109–Si108": 2.47, "Si109–Si112": 2.47, "Si79–Si112": 3.1, "Si112–Si108": 3.11, "Si79–Si108": 3.11}, "new_bonds_angstrom": {"Si79–Si109": 2.45, "Si108–Si109": 2.47, "Si109–Si112": 2.47}, "largest_move_of_a_host_atom_angstrom": {"within 5 Å": 0.66, "beyond": 0.13}, "localised_orbitals": [{"eV": 2.22, "spin": "both", "filling": 1.0, "share_on_the_near_atoms": 0.8, "largest_shares": {"Si108": 0.18, "Si79": 0.15, "Si109": 0.13, "C95": 0.07}}, {"eV": 2.27, "spin": "both", "filling": 1.0, "share_on_the_near_atoms": 0.8, "largest_shares": {"Si112": 0.21, "Si109": 0.13, "C104": 0.09, "Si79": 0.08}}], "included_correction_for_periodic_images_eV": 0.4, "near_atoms_angstrom": {"Si109": [-0.84, 0.8, 0.42], "Si79": [-0.12, 0.13, -1.83], "Si108": [-0.55, -1.63, 0.7], "Si112": [1.61, 0.61, 0.7], "C124": [-1.2, 1.14, 2.48], "C65": [1.22, -1.15, -2.48], "C93": [0.81, -2.88, 0.02], "C95": [-0.78, 2.89, -0.04], "C98": [2.92, -0.68, 0.01], "C104": [-2.92, 0.7, -0.05], "C63": [-1.76, -0.49, -2.55], "Si139": [0.03, -0.06, 3.16], "C103": [-2.2, -2.28, 0.0], "C99": [2.2, 2.29, -0.01], "C66": [0.43, 1.79, -2.59], "C127": [1.76, 0.49, 2.62], "C123": [-0.43, -1.79, 2.62]}}, "change of HSE06's formation energy in a cell of twice the area, eV": 0.05, "higher_forms_without_the_electronic_search": {"r²SCAN": [{"eV_higher": 0.11, "net_spin_moment_mu_B": 0, "new_bonds_angstrom": {"Si79–Si112": 2.43, "Si108–Si112": 2.48, "Si109–Si112": 2.47}}, {"eV_higher": 0.15, "net_spin_moment_mu_B": 0, "new_bonds_angstrom": {"Si79–Si108": 2.47, "Si79–Si109": 2.44, "Si79–Si112": 2.44}}, {"eV_higher": 0.41, "net_spin_moment_mu_B": 0, "new_bonds_angstrom": {"Si79–Si109": 2.46}}]}}], "to_add_to_HSE06's_formation_energies_eV": {"with C from 4H-SiC that is in equilibrium with the element Si": -0.55}, "charges_tried_and_not_held": {"HSE06": {"−3": "the charge or a change of bonds went elsewhere in the stack"}, "r²SCAN": {"+4": "a hole lay in the stack's own filled states, wholly or in part", "+3": "a hole lay in the stack's own filled states, wholly or in part", "−3": "the charge or a change of bonds went elsewhere in the stack", "−4": "the charge or a change of bonds went elsewhere in the stack"}}, "agreement_of_the_functionals": {"formation_energies_of_one_sign": "5 of 5"}, "run_times": ["r²SCAN relaxation in our DFT code, 62 runs (284 to 285 atoms): 49 to 2,098 s each on 16 vCPUs (AMD EPYC, AMD EPYC 9755, Intel Xeon, Intel Xeon 6975P-C, Intel Xeon Platinum 8375C).", "search of the defect's forms with the learned potential PET-MAD, 2 runs (284 atoms): 402 to 501 s each on 16 vCPUs (Intel Xeon).", "r²SCAN single point with a search for lower states in our DFT code, 6 runs (284 to 285 atoms): 80 to 505 s each on 16 vCPUs (AMD EPYC, AMD EPYC 9755, Intel Xeon).", "r²SCAN rough single points on the proposed forms in our DFT code, 4 runs (284 atoms): 70 to 263 s each on 16 vCPUs (AMD EPYC, AMD EPYC 9755, Intel Xeon).", "relaxations with a learned potential, and not DFT, 10 runs (284 atoms): 8 to 18 s each on one shared H100.", "HSE06 relaxation in our DFT code, 7 runs (284 to 285 atoms): 221 to 2,499 s each on 16 vCPUs (AMD EPYC, AMD EPYC 9755, Intel Xeon).", "HSE06 single point with a search for lower states in our DFT code (285 atoms): 33 s on one H200.", "HSE06 single point with a search for lower states in our DFT code, 13 runs (284 atoms): 473 to 3,299 s each on 32 vCPUs (AMD EPYC, Intel Xeon).", "HISS single point with a search for lower states in our DFT code, 5 runs (284 atoms): 405 to 656 s each on 32 vCPUs (AMD EPYC, Intel Xeon).", "HISS single point with a search for lower states in our DFT code (285 atoms): 75 s on one H200.", "TASK single point with a search for lower states in our DFT code, 6 runs (284 to 285 atoms): 85 to 253 s each on 16 vCPUs (AMD EPYC, Intel Xeon, Intel Xeon 6975P-C).", "HSE06 relaxation in our DFT code, 3 runs (569 to 570 atoms): 29 to 65 s each on one H100.", "HSE06 relaxation in our DFT code, 3 runs (569 atoms): 511 to 1,437 s each on 32 vCPUs (AMD EPYC, Intel Xeon)."]}